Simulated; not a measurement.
{"formula": "C7H19Cl2N3OPtS", "space_group": "Cc", "property": "band gap", "method": {"name": "HSE06, without phonons or spin–orbit coupling, but for the values that name the coupling", "program": "dft", "known_error": "In our tests on crystals of molecules or rare-gas atoms, HSE06's gap was 2 to 4.6 eV narrower than our G₀W₀'s and 3.8 narrower than one measured band gap, though 0.3 above one edge of absorption."}, "notes": ["If this gap lies between the filled and the empty d levels of Pt, excitations within that shell can absorb light far below it.", "HSE06's band edges were sought on its k-mesh, at points where the ground state's bands lie at or near their edges, and where its own levels pointed to a narrower gap. So a place that symmetry doesn't fix is usually taken from those bands, and is only rough.", "The change that spin–orbit coupling makes to the gap is from HSE06 made self-consistent with it.", "Coordinates of k are in the reciprocal axes of the conventional cell."], "values": {"band_gap_eV": 4.28, "gap_type": "indirect, but nearly direct", "valence_top_at": "near k = (0.5, 1, −0.27)", "conduction_bottom_at": "zone-boundary point k = (0, 0, 0.5)", "least_direct_gap_eV": 4.31, "least_direct_gap_at": "near k = (0.22, 0.05, −0.46)", "band_gap_with_spin_orbit_eV": 4.24, "least_direct_gap_with_spin_orbit_eV": 4.27}, "structure": {"cell": {"a": 10.018, "b": 19.071, "c": 8.599, "beta": 119.2}, "sites": [["N", "4a", 0, 0.0243, 0], ["N", "4a", 0.0518, 0.1429, 0.0565], ["N", "4a", 0.234, 0.0605, 0.2338], ["H", "4a", 0.0313, 0.284, 0.5786], ["H", "4a", 0.0194, 0.2346, 0.1641], ["H", "4a", 0.0362, 0.0832, 0.5687], ["H", "4a", 0.0405, 0.4315, 0.4068], ["H", "4a", 0.0507, 0.4901, 0.5762], ["H", "4a", 0.1627, 0.4111, 0.6409], ["H", "4a", 0.1595, 0.1759, 0.322], ["H", "4a", 0.1718, 0.0436, 0.5189], ["H", "4a", 0.2011, 0.2285, 0.1802], ["H", "4a", 0.2448, 0.0106, 0.2802], ["H", "4a", 0.2808, 0.4592, 0.2764], ["H", "4a", 0.2872, 0.486, 0.9474], ["H", "4a", 0.3103, 0.4217, 0.4781], ["H", "4a", 0.3275, 0.2257, 0.9669], ["H", "4a", 0.3397, 0.3234, 0.341], ["H", "4a", 0.4175, 0.1893, 0.8481], ["H", "4a", 0.4558, 0.3747, 0.2825], ["H", "4a", 0.4845, 0.4379, 0.8452], ["H", "4a", 0.5069, 0.2866, 0.3522], ["Pt", "4a", 0.4339, 0.1105, 0.3128], ["C", "4a", 0.0518, 0.045, 0.4839], ["C", "4a", 0.0571, 0.4357, 0.5417], ["C", "4a", 0.0987, 0.0757, 0.0982], ["C", "4a", 0.1122, 0.1983, 0.189], ["C", "4a", 0.3357, 0.4671, 0.4206], ["C", "4a", 0.4227, 0.1945, 0.9773], ["C", "4a", 0.4574, 0.3345, 0.3729], ["O", "4a", 0.259, 0.0791, 0.9007], ["S", "4a", 0.4024, 0.1086, 0.0441], ["Cl", "4a", 0.1774, 0.3408, 0.9216], ["Cl", "4a", 0.4616, 0.1147, 0.5999]], "relaxed_in": "r²SCAN+rVV10", "starting_structure": "a measured one from the Crystallography Open Database"}, "ground_state": {"method": "r²SCAN+rVV10", "program": "dft", "energy_above_hull_meV_per_atom": 209, "band_gap_eV": 3.16, "band_gap_with_spin_orbit_eV": 3.1, "magnetic_order": "none"}, "run_times": {"this_property": ["HSE06 single point with band energies (68 atoms, 12 k-points, bands at 5 k-points): 1.8 min on 32 vCPUs (Intel Xeon).", "HSE06 single point with band energies (68 atoms, 6 k-points, bands at 3 k-points): 74 s on 16 vCPUs (Intel Xeon).", "HSE06+SOC single point with band energies (68 atoms, 6 k-points, bands at 3 k-points): 6.7 min on 32 vCPUs (Intel Xeon).", "Together these used 4.9 vCPU-hours."]}}